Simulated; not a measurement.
{"material": "amorphous Al₀.₆Si₀.₄O₀.₆₈N₀.₆₈ on Si", "family": "amorphous insulators on silicon, germanium and other cubic channels", "design": {"channel": "Si", "host": "Al", "guest": "Si", "share": 0.4, "nitrogen": 0.5}, "what": "one periodic stack of amorphous Al₀.₆Si₀.₄O₀.₆₈N₀.₆₈ and Si(001), with two interfaces", "formula": "Al37N49O48Si113", "method": "A stack is periodic, with two abrupt interfaces on Si(001), and has no native oxide, interlayer, hydrogen or fixed charge. The insulator has just enough extra anions to take the electrons of the faces' cut bonds. The insulator was melted and quenched between the faces by the learned potential PET-MAD, with every mass set to 25 u, under restraints that keep the channel whole, its back bonds free of anions, the anions apart and the film unpolarised. Then r²SCAN relaxed it for up to about eight steps at one k-point, with the channel's inner planes held, and lined up the two sides by the potentials at their atoms. The insulator's edges are medians over 6 cells of the glass alone, which PET-MAD quenched and r²SCAN relaxed. They are from PBE0 with 1/ε∞ of exact exchange, in one snapshot of PET-MAD's zero-point and 300 K vibrations. The channel's edges are HSE06's at r²SCAN's lattice, with the valence edge raised as spin–orbit coupling raises r²SCAN's. The code is our DFT code, but for the channel's lattice and spin–orbit shift and the glass's ε∞, which are VASP's.", "check_against_measurements": {"summary": "This method failed its check, against internal photoemission from one group on 12 channels and photoemission from seven groups on silicon. Between channels, a change in the insulator's conduction edge over the channel's valence edge was 0.68 eV off (root mean square), where 0.5 was allowed and predicting no change gives 0.70. A change of insulator was 0.69 eV off for electrons, against 0.64, and 0.87 for holes, against 0.92. Without silica, both were about twice as far off as predicting no change. Against internal photoemission, the conduction edges of insulators other than silica lay 0.5 eV too low on silicon, on average, and 0.5 eV too high on germanium. Barriers for holes were 0.7 eV too high on average, and Al₂O₃'s and HfO₂'s on silicon 0.9 to 2.3 eV too high. Nine of the alloy channels weren't compared, SiGe among them. The channel's gap, which the barrier for electrons subtracts, is unchecked, as are the density, the permittivity and the bonds.", "properties": {}}, "caveats": ["The potential feels no long-range field, and it sets where the ions near the interface end up, and so the interface's dipole. Melting eight pairs again in r²SCAN moved their mean barriers by up to 0.7 eV, and the standard errors leave that out.", "A stack has a gap if r²SCAN gives it over 0.3 eV at its one k-point. The others are averaged in, and the mean is unsound if they are the majority.", "By our own rule, a cell is partly crystallised if its cations' strongest Bragg peak is over half a perfect crystal's. Glassy ones have 0.15 to 0.4 of it, and some lie between.", "The hybrid's gaps of these glasses can miss those of real films by about 2 eV either way. Silica's is 9.9 eV against a measured 8.9 (Afanas'ev and Stesmans, 2000)."], "why_null": "On silicon, melts by this potential put the conduction edges of Al₂O₃, AlN and ZrO₂ 0.9 to 1.7 eV below those from internal photoemission, so such melts' barriers are left null where the cations are mostly Al or mostly Zr.", "against_photoemission": "This very pair wasn't compared. In the check's Al₂O₃ on Si, the insulator's conduction edge over the channel's valence edge is 1.37 eV below the median of 4 series of measurements (whose values span 0.6 eV), and the barrier for holes is 1.87 eV above the median of 6 series of measurements (whose values span 1.0 eV). In the check's AlN on Si, the insulator's conduction edge over the channel's valence edge is 1.70 eV below one group's measured value, and the barrier for holes is 0.53 eV below what follows from that group's gap of the insulator. Nitrogen moves the valence edge, and this design may miss by another amount.", "this_stack": {"electron_barrier_ev": null, "hole_barrier_ev": null, "r2scan_gap_at_one_k_point_ev": 0.133}, "mean_of_all_stacks": {"electron_barrier_ev": null, "hole_barrier_ev": null, "percent_with_a_gap": 60.0}, "partly_crystallised": false, "strongest_bragg_peak_of_the_cations": 0.149, "mean_atom_of_the_channel_faces": {"bonds_to_insulator_anions": 1.812, "bonds_to_insulator_cations": 0.25, "bonds_along_the_face": 0.125, "share_with_under_four_bonds": 0.125}, "largest_force_left_ev_angstrom": 0.065, "quench_ps": 13.8, "structure_from_learned_potential": {"lattice_angstrom": [[10.88, 0.0, 0.0], [0.0, 10.88, 0.0], [0.0, 0.0, 32.216]], "sites_fractional": [["Si", 0.9536, 0.9607, 0.4036], ["Si", 0.2643, 0.2591, 0.4216], ["Si", 0.0299, 0.5364, 0.425], ["Si", 0.2238, 0.7502, 0.4256], ["Si", 0.5365, 0.0256, 0.4258], ["Si", 0.7235, 0.2307, 0.4218], ["Si", 0.4667, 0.4753, 0.4254], ["Si", 0.8081, 0.8038, 0.4142], ["Si", 0.125, 0.3795, 0.3823], ["Si", 0.3799, 0.1184, 0.3816], ["Si", 0.1263, 0.8748, 0.3761], ["Si", 0.3642, 0.6271, 0.3835], ["Si", 0.6182, 0.3787, 0.3818], ["Si", 0.8642, 0.1315, 0.3766], ["Si", 0.6316, 0.8797, 0.3805], ["Si", 0.8791, 0.6254, 0.3807], ["Si", 0.0011, 0.255, 0.3388], ["Si", 0.2537, 0.0026, 0.3375], ["Si", 0.9989, 0.7472, 0.336], ["Si", 0.2497, 0.5004, 0.3383], ["Si", 0.4988, 0.2496, 0.3385], ["Si", 0.7484, 0.9984, 0.3353], ["Si", 0.4985, 0.7494, 0.3408], ["Si", 0.7486, 0.5006, 0.3395], ["Si", 0.125, 0.125, 0.2955], ["Si", 0.375, 0.375, 0.2955], ["Si", 0.125, 0.625, 0.2955], ["Si", 0.375, 0.875, 0.2955], ["Si", 0.625, 0.125, 0.2955], ["Si", 0.875, 0.375, 0.2955], ["Si", 0.625, 0.625, 0.2955], ["Si", 0.875, 0.875, 0.2955], ["Si", 0.0, 0.0, 0.2533], ["Si", 0.25, 0.25, 0.2533], ["Si", 0.0, 0.5, 0.2533], ["Si", 0.25, 0.75, 0.2533], ["Si", 0.5, 0.0, 0.2533], ["Si", 0.75, 0.25, 0.2533], ["Si", 0.5, 0.5, 0.2533], ["Si", 0.75, 0.75, 0.2533], ["Si", 0.125, 0.375, 0.2111], ["Si", 0.375, 0.125, 0.2111], ["Si", 0.125, 0.875, 0.2111], ["Si", 0.375, 0.625, 0.2111], ["Si", 0.625, 0.375, 0.2111], ["Si", 0.875, 0.125, 0.2111], ["Si", 0.625, 0.875, 0.2111], ["Si", 0.875, 0.625, 0.2111], ["Si", 0.0, 0.25, 0.1689], ["Si", 0.25, 0.0, 0.1689], ["Si", 0.0, 0.75, 0.1689], ["Si", 0.25, 0.5, 0.1689], ["Si", 0.5, 0.25, 0.1689], ["Si", 0.75, 0.0, 0.1689], ["Si", 0.5, 0.75, 0.1689], ["Si", 0.75, 0.5, 0.1689], ["Si", 0.125, 0.125, 0.1266], ["Si", 0.375, 0.375, 0.1266], ["Si", 0.125, 0.625, 0.1266], ["Si", 0.375, 0.875, 0.1266], ["Si", 0.625, 0.125, 0.1266], ["Si", 0.875, 0.375, 0.1266], ["Si", 0.625, 0.625, 0.1266], ["Si", 0.875, 0.875, 0.1266], ["Si", 0.008, 0.99, 0.0865], ["Si", 0.2559, 0.2499, 0.0853], ["Si", 0.9982, 0.4998, 0.0829], ["Si", 0.2614, 0.7452, 0.0807], ["Si", 0.4955, 0.9976, 0.0819], ["Si", 0.7431, 0.262, 0.0853], ["Si", 0.4992, 0.5037, 0.0801], ["Si", 0.7484, 0.7511, 0.0814], ["Si", 0.1327, 0.3724, 0.0438], ["Si", 0.3723, 0.1292, 0.0392], ["Si", 0.1335, 0.8724, 0.0406], ["Si", 0.3868, 0.6266, 0.0307], ["Si", 0.6292, 0.3871, 0.0359], ["Si", 0.8763, 0.1256, 0.0541], ["Si", 0.614, 0.8689, 0.0371], ["Si", 0.8811, 0.6318, 0.038], ["Si", 0.0112, 0.2235, 0.0101], ["Si", 0.2215, 0.0264, 0.9976], ["Si", 0.0334, 0.7324, 0.9946], ["Si", 0.2278, 0.5105, 0.996], ["Si", 0.5214, 0.2336, 0.9972], ["Si", 0.7431, 0.0204, 0.0119], ["Si", 0.5356, 0.7388, 0.9776], ["Si", 0.7434, 0.5359, 0.991], ["Si", 0.9979, 0.7397, 0.899], ["O", 0.843, 0.1786, 0.675], ["Al", 0.665, 0.1797, 0.9371], ["N", 0.766, 0.9103, 0.6785], ["N", 0.5312, 0.0268, 0.6932], ["Si", 0.5095, 0.5847, 0.5178], ["O", 0.4174, 0.5109, 0.5477], ["N", 0.2185, 0.3749, 0.5277], ["N", 0.6614, 0.65, 0.963], ["Al", 0.5347, 0.2141, 0.8147], ["O", 0.3766, 0.6887, 0.7532], ["Al", 0.5395, 0.1312, 0.647], ["Al", 0.1873, 0.3874, 0.9079], ["O", 0.5885, 0.5699, 0.6453], ["Si", 0.1644, 0.8835, 0.8369], ["Al", 0.8165, 0.0378, 0.6449], ["N", 0.2662, 0.4206, 0.735], ["Al", 0.9679, 0.9686, 0.9537], ["Si", 0.9033, 0.3711, 0.9372], ["N", 0.2107, 0.8647, 0.7276], ["Al", 0.3052, 0.2677, 0.7546], ["O", 0.4446, 0.2728, 0.857], ["Al", 0.1699, 0.8125, 0.5443], ["O", 0.0826, 0.9227, 0.515], ["Al", 0.5717, 0.0868, 0.5102], ["O", 0.6916, 0.1644, 0.5329], ["O", 0.5712, 0.7203, 0.446], ["O", 0.5721, 0.9509, 0.5503], ["N", 0.1896, 0.9293, 0.648], ["Al", 0.0616, 0.9203, 0.7539], ["N", 0.0809, 0.1049, 0.9808], ["N", 0.0939, 0.9828, 0.8048], ["N", 0.4739, 0.2232, 0.7601], ["Al", 0.7483, 0.7544, 0.8411], ["N", 0.625, 0.6045, 0.8766], ["N", 0.5418, 0.801, 0.6087], ["N", 0.3096, 0.912, 0.5513], ["N", 0.4498, 0.728, 0.5158], ["Si", 0.048, 0.8942, 0.6314], ["O", 0.6535, 0.1344, 0.9908], ["N", 0.7938, 0.3947, 0.5327], ["N", 0.3466, 0.6756, 0.6557], ["Si", 0.5183, 0.7259, 0.8826], ["N", 0.8516, 0.6118, 0.6043], ["O", 0.2651, 0.2771, 0.8063], ["N", 0.2686, 0.0042, 0.948], ["O", 0.2647, 0.9148, 0.8712], ["Al", 0.8358, 0.4225, 0.4791], ["Si", 0.768, 0.3019, 0.6494], ["O", 0.2575, 0.4408, 0.9534], ["N", 0.883, 0.1504, 0.8402], ["N", 0.3143, 0.8417, 0.4549], ["Al", 0.3259, 0.0744, 0.5737], ["O", 0.6839, 0.636, 0.7954], ["O", 0.831, 0.2961, 0.4468], ["N", 0.5123, 0.2489, 0.9444], ["N", 0.3984, 0.1353, 0.5183], ["O", 0.0549, 0.8103, 0.5875], ["Si", 0.6249, 0.9083, 0.7032], ["O", 0.9592, 0.009, 0.6213], ["N", 0.5477, 0.4972, 0.7224], ["Al", 0.9796, 0.4863, 0.6307], ["Si", 0.2715, 0.5313, 0.6466], ["N", 0.594, 0.8456, 0.853], ["O", 0.0335, 0.8444, 0.8627], ["Al", 0.1187, 0.4132, 0.7115], ["O", 0.4156, 0.118, 0.6143], ["Si", 0.4638, 0.8007, 0.4706], ["Al", 0.7624, 0.5786, 0.6523], ["N", 0.7137, 0.0625, 0.9007], ["Si", 0.0523, 0.6138, 0.4984], ["Al", 0.0451, 0.0634, 0.5368], ["N", 0.9919, 0.4871, 0.4736], ["O", 0.8229, 0.9741, 0.9734], ["O", 0.2216, 0.199, 0.4661], ["N", 0.4542, 0.4618, 0.802], ["N", 0.8381, 0.4328, 0.6605], ["N", 0.924, 0.8373, 0.7436], ["Al", 0.5622, 0.368, 0.7605], ["Si", 0.7402, 0.6135, 0.915], ["O", 0.828, 0.8926, 0.8216], ["O", 0.026, 0.3738, 0.9106], ["N", 0.1219, 0.5111, 0.6654], ["O", 0.0136, 0.2921, 0.7215], ["Al", 0.3352, 0.9779, 0.4964], ["O", 0.7888, 0.7736, 0.4638], ["O", 0.7898, 0.2448, 0.6029], ["Al", 0.4053, 0.1952, 0.9052], ["O", 0.6675, 0.0401, 0.6189], ["Si", 0.5022, 0.7068, 0.6486], ["Al", 0.4546, 0.8309, 0.5599], ["Al", 0.9023, 0.7493, 0.5759], ["N", 0.2604, 0.4594, 0.8635], ["O", 0.2866, 0.1325, 0.7198], ["N", 0.1826, 0.1514, 0.5531], ["Al", 0.1457, 0.1059, 0.9248], ["N", 0.6081, 0.3008, 0.6588], ["Al", 0.556, 0.9158, 0.7978], ["Si", 0.8684, 0.804, 0.6973], ["Si", 0.9325, 0.1662, 0.7209], ["N", 0.6247, 0.1379, 0.4464], ["N", 0.8079, 0.4927, 0.9421], ["N", 0.0055, 0.8037, 0.9481], ["Al", 0.4349, 0.069, 0.7378], ["N", 0.6153, 0.0685, 0.8197], ["O", 0.1244, 0.6158, 0.9852], ["O", 0.3881, 0.4344, 0.6557], ["Al", 0.8084, 0.9375, 0.7678], ["Si", 0.2633, 0.5126, 0.5486], ["Al", 0.7948, 0.5454, 0.5536], ["Al", 0.7711, 0.19, 0.8024], ["Al", 0.65, 0.678, 0.7406], ["Si", 0.5307, 0.4365, 0.6719], ["O", 0.9302, 0.6641, 0.5274], ["Al", 0.3661, 0.9192, 0.9139], ["O", 0.2446, 0.528, 0.5977], ["N", 0.4771, 0.7921, 0.9304], ["O", 0.7865, 0.8611, 0.5798], ["N", 0.4068, 0.9362, 0.7745], ["O", 0.1128, 0.6485, 0.8895], ["O", 0.7817, 0.672, 0.6993], ["N", 0.6639, 0.6182, 0.5233], ["Si", 0.6514, 0.9098, 0.592], ["N", 0.9459, 0.1929, 0.537], ["N", 0.6686, 0.3351, 0.8049], ["Si", 0.3463, 0.376, 0.8319], ["N", 0.6569, 0.86, 0.7541], ["O", 0.3916, 0.6912, 0.8607], ["O", 0.8098, 0.2581, 0.9188], ["Si", 0.8544, 0.1332, 0.8898], ["N", 0.1796, 0.6396, 0.5283], ["Si", 0.8033, 0.2475, 0.5508], ["Si", 0.2708, 0.2318, 0.5157], ["O", 0.0394, 0.0545, 0.7133], ["O", 0.7476, 0.5375, 0.4498], ["Si", 0.3116, 0.8161, 0.7674], ["Al", 0.2463, 0.7945, 0.6772], ["O", 0.0217, 0.4003, 0.5895], ["Al", 0.2497, 0.622, 0.8633], ["N", 0.5017, 0.9558, 0.4731], ["N", 0.9875, 0.0548, 0.9042], ["O", 0.9773, 0.7922, 0.6615], ["O", 0.2414, 0.2261, 0.9061], ["Si", 0.6949, 0.6581, 0.473], ["Al", 0.0758, 0.2959, 0.5557], ["Al", 0.6123, 0.5076, 0.8258], ["N", 0.832, 0.1099, 0.7559], ["N", 0.1045, 0.6657, 0.4459], ["N", 0.8468, 0.6978, 0.8864], ["O", 0.4954, 0.5104, 0.4729], ["Al", 0.385, 0.5288, 0.7524], ["O", 0.5598, 0.7644, 0.6923], ["O", 0.3664, 0.3648, 0.43], ["Si", 0.6073, 0.0036, 0.869], ["Al", 0.193, 0.0225, 0.6965], ["Al", 0.9589, 0.9945, 0.8404], ["O", 0.4691, 0.0391, 0.8914], ["O", 0.2221, 0.7686, 0.8085], ["O", 0.925, 0.3193, 0.9833]]}, "structure_after_r2scan": {"lattice_angstrom": [[10.88, 0.0, 0.0], [0.0, 10.88, 0.0], [0.0, 0.0, 32.216]], "sites_fractional": [["Si", 0.9506, 0.9558, 0.4046], ["Si", 0.2619, 0.2558, 0.4233], ["Si", 0.027, 0.5314, 0.4272], ["Si", 0.2207, 0.7446, 0.4279], ["Si", 0.5331, 0.0213, 0.428], ["Si", 0.7207, 0.2261, 0.4238], ["Si", 0.4642, 0.4705, 0.4278], ["Si", 0.8036, 0.7989, 0.4167], ["Si", 0.1221, 0.3771, 0.3833], ["Si", 0.3781, 0.1157, 0.3827], ["Si", 0.1259, 0.8727, 0.3773], ["Si", 0.3635, 0.6239, 0.3846], ["Si", 0.617, 0.3775, 0.3828], ["Si", 0.8648, 0.129, 0.3775], ["Si", 0.6293, 0.8762, 0.3816], ["Si", 0.8773, 0.6234, 0.3817], ["Si", 0.0, 0.2531, 0.3392], ["Si", 0.2524, 0.001, 0.3381], ["Si", 0.9963, 0.745, 0.3369], ["Si", 0.2487, 0.498, 0.3395], ["Si", 0.4977, 0.2486, 0.3398], ["Si", 0.7459, 0.9957, 0.3364], ["Si", 0.4969, 0.7471, 0.3413], ["Si", 0.7475, 0.4991, 0.3401], ["Si", 0.125, 0.125, 0.2955], ["Si", 0.375, 0.375, 0.2955], ["Si", 0.125, 0.625, 0.2955], ["Si", 0.375, 0.875, 0.2955], ["Si", 0.625, 0.125, 0.2955], ["Si", 0.875, 0.375, 0.2955], ["Si", 0.625, 0.625, 0.2955], ["Si", 0.875, 0.875, 0.2955], ["Si", 0.0, 0.0, 0.2533], ["Si", 0.25, 0.25, 0.2533], ["Si", 0.0, 0.5, 0.2533], ["Si", 0.25, 0.75, 0.2533], ["Si", 0.5, 0.0, 0.2533], ["Si", 0.75, 0.25, 0.2533], ["Si", 0.5, 0.5, 0.2533], ["Si", 0.75, 0.75, 0.2533], ["Si", 0.125, 0.375, 0.2111], ["Si", 0.375, 0.125, 0.2111], ["Si", 0.125, 0.875, 0.2111], ["Si", 0.375, 0.625, 0.2111], ["Si", 0.625, 0.375, 0.2111], ["Si", 0.875, 0.125, 0.2111], ["Si", 0.625, 0.875, 0.2111], ["Si", 0.875, 0.625, 0.2111], ["Si", 0.0, 0.25, 0.1689], ["Si", 0.25, 0.0, 0.1689], ["Si", 0.0, 0.75, 0.1689], ["Si", 0.25, 0.5, 0.1689], ["Si", 0.5, 0.25, 0.1689], ["Si", 0.75, 0.0, 0.1689], ["Si", 0.5, 0.75, 0.1689], ["Si", 0.75, 0.5, 0.1689], ["Si", 0.125, 0.125, 0.1266], ["Si", 0.375, 0.375, 0.1266], ["Si", 0.125, 0.625, 0.1266], ["Si", 0.375, 0.875, 0.1266], ["Si", 0.625, 0.125, 0.1266], ["Si", 0.875, 0.375, 0.1266], ["Si", 0.625, 0.625, 0.1266], ["Si", 0.875, 0.875, 0.1266], ["Si", 0.0078, 0.99, 0.0875], ["Si", 0.2558, 0.2494, 0.0857], ["Si", 0.9979, 0.5002, 0.0838], ["Si", 0.2604, 0.7444, 0.0813], ["Si", 0.4969, 0.9967, 0.083], ["Si", 0.742, 0.263, 0.0864], ["Si", 0.499, 0.5037, 0.0809], ["Si", 0.7479, 0.751, 0.082], ["Si", 0.1313, 0.3726, 0.0452], ["Si", 0.374, 0.1268, 0.0407], ["Si", 0.1314, 0.8717, 0.0418], ["Si", 0.3864, 0.6257, 0.0315], ["Si", 0.6285, 0.3863, 0.037], ["Si", 0.8765, 0.1274, 0.0565], ["Si", 0.6134, 0.8686, 0.0379], ["Si", 0.8794, 0.6304, 0.039], ["Si", 0.011, 0.2235, 0.0124], ["Si", 0.2234, 0.0241, 1.0], ["Si", 0.0305, 0.731, 0.9964], ["Si", 0.2266, 0.5094, 0.998], ["Si", 0.5234, 0.2308, 0.9992], ["Si", 0.7445, 0.0205, 0.015], ["Si", 0.5337, 0.7371, 0.9795], ["Si", 0.7416, 0.5332, 0.993], ["Si", 0.9933, 0.7392, 0.9001], ["O", 0.8351, 0.1689, 0.6776], ["Al", 0.6631, 0.1752, 0.938], ["N", 0.7598, 0.9027, 0.6812], ["N", 0.5227, 0.0179, 0.6954], ["Si", 0.5067, 0.5795, 0.5199], ["O", 0.4152, 0.5066, 0.5504], ["N", 0.2157, 0.3675, 0.5305], ["N", 0.6595, 0.6467, 0.9656], ["Al", 0.5285, 0.2068, 0.817], ["O", 0.3712, 0.6794, 0.7572], ["Al", 0.5318, 0.1222, 0.6486], ["Al", 0.1848, 0.3879, 0.9089], ["O", 0.5832, 0.5604, 0.6471], ["Si", 0.1583, 0.8806, 0.8387], ["Al", 0.8098, 0.0293, 0.6462], ["N", 0.259, 0.4115, 0.7384], ["Al", 0.9693, 0.9652, 0.9566], ["Si", 0.8997, 0.3662, 0.9382], ["N", 0.2063, 0.8537, 0.7299], ["Al", 0.2981, 0.2584, 0.7574], ["O", 0.441, 0.2695, 0.8595], ["Al", 0.164, 0.8063, 0.5452], ["O", 0.0741, 0.9131, 0.5157], ["Al", 0.5654, 0.0802, 0.5128], ["O", 0.6855, 0.1571, 0.5353], ["O", 0.5697, 0.7127, 0.4487], ["O", 0.5659, 0.944, 0.5527], ["N", 0.1844, 0.9188, 0.6502], ["Al", 0.056, 0.909, 0.7539], ["N", 0.086, 0.1052, 0.9857], ["N", 0.0885, 0.9726, 0.8045], ["N", 0.467, 0.2135, 0.7629], ["Al", 0.7431, 0.7456, 0.8416], ["N", 0.6208, 0.5978, 0.8788], ["N", 0.5349, 0.7928, 0.6106], ["N", 0.3035, 0.906, 0.5529], ["N", 0.4464, 0.7221, 0.5177], ["Si", 0.0431, 0.8865, 0.6328], ["O", 0.6575, 0.1351, 0.9932], ["N", 0.7919, 0.3874, 0.5351], ["N", 0.342, 0.6645, 0.6589], ["Si", 0.5149, 0.7205, 0.8845], ["N", 0.849, 0.6013, 0.6063], ["O", 0.261, 0.2684, 0.8096], ["N", 0.2687, 0.0016, 0.9504], ["O", 0.2587, 0.9149, 0.8727], ["Al", 0.8343, 0.4151, 0.4812], ["Si", 0.7621, 0.2931, 0.6509], ["O", 0.2528, 0.4408, 0.9551], ["N", 0.8783, 0.14, 0.8424], ["N", 0.3111, 0.8353, 0.4574], ["Al", 0.3205, 0.0683, 0.5747], ["O", 0.6783, 0.6292, 0.7971], ["O", 0.8281, 0.287, 0.4499], ["N", 0.5111, 0.2432, 0.9467], ["N", 0.3939, 0.1285, 0.5206], ["O", 0.0492, 0.8042, 0.5889], ["Si", 0.6169, 0.899, 0.7044], ["O", 0.9546, 0.0022, 0.6249], ["N", 0.5412, 0.4877, 0.7241], ["Al", 0.9746, 0.4755, 0.6325], ["Si", 0.2653, 0.5219, 0.6481], ["N", 0.5918, 0.8399, 0.8553], ["O", 0.0257, 0.8503, 0.8655], ["Al", 0.1144, 0.4021, 0.7128], ["O", 0.4054, 0.1095, 0.617], ["Si", 0.4614, 0.7942, 0.4722], ["Al", 0.7574, 0.568, 0.6533], ["N", 0.7136, 0.0533, 0.9041], ["Si", 0.0493, 0.6062, 0.5004], ["Al", 0.04, 0.056, 0.5357], ["N", 0.9904, 0.4792, 0.4756], ["O", 0.8277, 0.9676, 0.9786], ["O", 0.2174, 0.195, 0.4673], ["N", 0.4501, 0.4543, 0.8035], ["N", 0.8327, 0.4229, 0.6631], ["N", 0.9189, 0.8244, 0.7444], ["Al", 0.5566, 0.3582, 0.762], ["Si", 0.7366, 0.6092, 0.9167], ["O", 0.8218, 0.8824, 0.8211], ["O", 0.0236, 0.3729, 0.9126], ["N", 0.1169, 0.5027, 0.6679], ["O", 0.0083, 0.282, 0.7238], ["Al", 0.333, 0.9714, 0.4976], ["O", 0.7875, 0.7687, 0.4663], ["O", 0.7852, 0.2341, 0.6049], ["Al", 0.4032, 0.1918, 0.9073], ["O", 0.6594, 0.0304, 0.6216], ["Si", 0.496, 0.6966, 0.6499], ["Al", 0.4477, 0.8241, 0.5616], ["Al", 0.8979, 0.7407, 0.578], ["N", 0.256, 0.4598, 0.8641], ["O", 0.2788, 0.1223, 0.723], ["N", 0.1767, 0.1429, 0.5536], ["Al", 0.1453, 0.1063, 0.928], ["N", 0.602, 0.2907, 0.6611], ["Al", 0.5518, 0.9093, 0.8], ["Si", 0.8625, 0.7937, 0.6979], ["Si", 0.927, 0.1557, 0.7222], ["N", 0.6189, 0.1356, 0.4477], ["N", 0.8061, 0.4894, 0.9445], ["N", 0.0043, 0.8002, 0.9497], ["Al", 0.4279, 0.06, 0.7402], ["N", 0.613, 0.0629, 0.8224], ["O", 0.1234, 0.6157, 0.989], ["O", 0.3816, 0.4242, 0.6577], ["Al", 0.8018, 0.9259, 0.7669], ["Si", 0.2606, 0.5061, 0.5501], ["Al", 0.7916, 0.5389, 0.555], ["Al", 0.7653, 0.1794, 0.8043], ["Al", 0.6435, 0.6692, 0.7415], ["Si", 0.5246, 0.427, 0.6732], ["O", 0.9267, 0.6542, 0.5298], ["Al", 0.3623, 0.9154, 0.9149], ["O", 0.2401, 0.5216, 0.5993], ["N", 0.475, 0.7888, 0.9324], ["O", 0.7813, 0.8524, 0.5834], ["N", 0.4003, 0.9289, 0.7783], ["O", 0.1094, 0.6513, 0.889], ["O", 0.775, 0.6625, 0.7004], ["N", 0.6611, 0.6128, 0.5257], ["Si", 0.6449, 0.901, 0.5938], ["N", 0.9403, 0.1836, 0.5391], ["N", 0.6632, 0.3262, 0.807], ["Si", 0.3414, 0.3719, 0.8334], ["N", 0.6486, 0.8513, 0.7556], ["O", 0.3877, 0.6877, 0.8632], ["O", 0.8061, 0.2544, 0.9194], ["Si", 0.8554, 0.1244, 0.8924], ["N", 0.1752, 0.6329, 0.5308], ["Si", 0.799, 0.2395, 0.5523], ["Si", 0.2663, 0.2251, 0.5168], ["O", 0.0343, 0.0443, 0.7147], ["O", 0.7467, 0.5309, 0.453], ["Si", 0.3067, 0.8081, 0.7697], ["Al", 0.241, 0.7843, 0.6788], ["O", 0.0208, 0.3822, 0.594], ["Al", 0.2427, 0.6242, 0.8598], ["N", 0.5004, 0.9494, 0.4751], ["N", 0.9878, 0.0608, 0.9105], ["O", 0.9712, 0.7831, 0.6624], ["O", 0.2408, 0.2267, 0.9097], ["Si", 0.6935, 0.6522, 0.4754], ["Al", 0.0711, 0.2864, 0.5571], ["Al", 0.6075, 0.4993, 0.827], ["N", 0.83, 0.0977, 0.7585], ["N", 0.1028, 0.6592, 0.4483], ["N", 0.8421, 0.6948, 0.8882], ["O", 0.4932, 0.5026, 0.4755], ["Al", 0.3799, 0.5197, 0.7536], ["O", 0.5532, 0.7545, 0.694], ["O", 0.3646, 0.3599, 0.4329], ["Si", 0.6065, 0.9976, 0.8714], ["Al", 0.1878, 0.0142, 0.6975], ["Al", 0.9487, 0.9863, 0.8365], ["O", 0.4683, 0.0349, 0.8938], ["O", 0.2157, 0.7581, 0.8127], ["O", 0.9221, 0.3128, 0.9843]]}, "definitions": "The barrier for holes is the channel's valence edge less the insulator's, and that for electrons is the insulator's conduction edge less the channel's. By our own rule, the glass's valence edge passes over one filled level for every 20 anions, which in oxides usually puts it 0.2 to 0.7 eV under the highest, and with nitrogen can put it further. Its conduction edge passes over up to as many empty levels that are spread over fewer than ten atoms.", "run_times": ["r²SCAN and HSE06 on the channel's crystal in our DFT code (8 atoms): 26 s on 16 vCPUs (Intel Xeon).", "melt, quench and vibrations of the glass with PET-MAD, 6 runs (130 atoms): 3,363 to 4,250 s each on 4 vCPUs (AMD EPYC).", "r²SCAN relaxation of the glass in our DFT code, 6 runs (130 atoms): 141 to 482 s each on 16 vCPUs (AMD EPYC, Intel Xeon).", "levels of the glass in our DFT code, once with HSE06 and twice with dielectric-dependent PBE0, 6 runs (130 atoms): 267 to 592 s each on 16 vCPUs (Intel Xeon).", "melt and quench of the insulator on the channel with PET-MAD, 10 runs (247 atoms): 721 to 1,587 s each on 16 vCPUs (AMD EPYC, Intel Xeon).", "r²SCAN relaxation of the stack in our DFT code, 10 runs (247 atoms): 88 to 281 s each on 16 vCPUs (AMD EPYC, Intel Xeon)."]}